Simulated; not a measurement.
{"formula": "Ba2MgAg", "space_group": "Amm2", "property": "electric field gradients and quadrupole couplings", "method": {"name": "r²SCAN", "program": "dft", "known_error": "These runs use the DFT code's usual PAW data, as the ground state did."}, "notes": ["The gradients are for atoms at rest. Vzz is the tensor's principal value of largest size. A coupling is the size of eQVzz/h, for the isotope's tabulated quadrupole moment Q (Stone, IAEA, INDC(NDS)-0833, 2021). A site's number counts its element's sites in the structure's order.", "The gradients are those of the magnetic state, whose order, uneven filling of the orbitals or slight distortion can give a site a gradient or an asymmetry that the structure's symmetry forbids. Where it makes a site's atoms differ, the largest is given. An NQR line leaves out the hyperfine field of that order, which would split it."], "caution": "Some of these results are doubtful; see the notes after them.", "values": {"sites": {"Ba1": {"Vzz_1e21_V_per_m2": -1.68, "asymmetry": 0.7, "isotope": "137Ba", "quadrupole_coupling_size_MHz": 9.6, "highest_NQR_line_MHz": 5.17}, "Ba2": {"Vzz_1e21_V_per_m2": -3.42, "asymmetry": 0.91, "isotope": "137Ba", "quadrupole_coupling_size_MHz": 19.5, "highest_NQR_line_MHz": 11.0}, "Mg": {"Vzz_1e21_V_per_m2": 0.79, "asymmetry": 0.88, "Vzz_axis": "along b", "isotope": "25Mg", "quadrupole_coupling_size_MHz": 3.79, "highest_NQR_line_MHz": 1.02}, "Ag": {"Vzz_1e21_V_per_m2": -4.13, "asymmetry": 0.96}}}, "structure": {"cell": {"a": 4.958, "b": 5.061, "c": 13.001}, "sites": [["Ba", "2a", 0, 0, 0], ["Ba", "2b", 0.5, 0, 0.2866], ["Mg", "2a", 0, 0, 0.7004], ["Ag", "2b", 0.5, 0, 0.5876]], "relaxed_in": "r²SCAN", "starting_structure": "a calculated one from the Alexandria database"}, "ground_state": {"method": "r²SCAN", "program": "dft", "energy_above_hull_meV_per_atom": null, "magnetic_order": "ferromagnetic", "kind_of_order_is_decided_in_this_method": false}, "notes_on_the_results": {"notes": ["At Ba1, Ba2 and Ag, a coarser mesh of k-points may change the gradient by up to a quarter, or by 0.04 × 10²¹ V/m² where it is small.", "Where the asymmetry is near 1, Vzz's sign and axis say little.", "The remaining notes are on the crystal's structure and ground state.", "The magnetic order is undecided, since a rougher run with opposed spins, which are slight within the atomic spheres, ended near or below parallel spins and wasn't followed up. DFT often gives a metal weak moments that the real one lacks, so this one's may not be real.", "We don't give the energy above the hull, which is in doubt."]}, "run_times": {"this_property": ["r²SCAN single point with electric field gradients (4 atoms, 6,318 k-points, spin-polarised): 5.8 min on 16 vCPUs (Intel Xeon).", "r²SCAN single point with electric field gradients on a coarser k-mesh as a check (4 atoms, 2,600 k-points, spin-polarised): 91 s on 16 vCPUs (Intel Xeon).", "Together these used 1.9 vCPU-hours."]}}